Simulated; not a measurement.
{"series": "Co(cyclo[CCHCHCHCH])*, on the clean faces of conductors", "what_changes": "the face", "about": "These values are gathered from the members' own records, and the series may have further members that aren't given here. A pair of members is compared in the methods that have both. The methods disagree on it if two put it in opposite orders, each by more than any stated margin, and it's otherwise too close to tell if one is within that margin. Signs are counted likewise. A percentage is null where the mean size is within the margin. Agreement between methods doesn't show that they're right.", "quantities": [{"quantity": "the energy of Co(solid) + 5 CH4(g) → Co(cyclo[CCHCHCHCH])* + 8 H2(g), in eV", "methods_and_checks": ["Plane-wave PAW DFT. rev-vdW-DF2 made the structures and vibrations, from starts that learned potentials proposed, and r²SCAN+rVV10, optB88-vdW and RPBE are single points on those structures. optB88-vdW is close kin to rev-vdW-DF2, so their agreement shows little, and RPBE has no dispersion, so it binds large fragments too weakly. A star marks what is adsorbed. Each fragment is alone in its cell on a clean face, where a film that grows is crowded and rough. Energies are electronic, with no zero-point energy unless they say so. Against 9 binding energies of H, O and small molecules on Ru, Rh and Ir, derived from measurements, the mean absolute error was 0.33 eV (29% of the mean size) in rev-vdW-DF2, 0.49 (43%) in r²SCAN+rVV10, 0.33 (29%) in optB88-vdW and 0.29 (25%) in RPBE. In rev-vdW-DF2, all of them were too strong. RPBE's error is mostly that of NH₃ and two alkanes, which it binds too weakly or not at all. In rev-vdW-DF2, 7 differences between them of over 0.2 eV (0.61 on average) were 25% off, and 100% had the right sign. So rev-vdW-DF2 missed our pass mark (0.2 eV and 25%, with differences under 50% off and 85% right in sign). Trends between faces are barely tested. No measured case had a halogen, a precursor or a large ligand, or was on Mo or a compound. In all 26 whole reactions that were checked against tabulated enthalpies (of metal halides, carbonyls and RuO₄), all four methods put the way from the gaseous precursor to the film too far uphill, by a mean 1.6 to 1.9 eV a molecule (47% to 57% of the mean size). Their spread doesn't show this error, and how it's shared among the steps is unknown."], "members": [{"member": "Co(0001)", "note": "It has a ring that lies on the slab, and holds its Co by only one carbon, so it's well on the way to splitting.", "rev-vdW-DF2": 5.82, "r²SCAN+rVV10": 6.61, "optB88-vdW": 5.88, "RPBE": 7.72}, {"member": "CoAl(110)", "note": "It has a moment, but r²SCAN+rVV10 would make the whole slab a magnet. So that method ran without spin, and its energy includes rev-vdW-DF2's change with spin, of -0.00 eV.", "rev-vdW-DF2": 5.94, "r²SCAN+rVV10": 6.78, "optB88-vdW": 5.99, "RPBE": 7.21}, {"member": "CoSi(100)", "rev-vdW-DF2": 5.13, "r²SCAN+rVV10": 5.93, "optB88-vdW": 5.16, "RPBE": 6.59}, {"member": "CoSi₂(110)", "rev-vdW-DF2": 4.61, "r²SCAN+rVV10": 5.39, "optB88-vdW": 4.65, "RPBE": 6.02}, {"member": "CoSi₂(111)", "rev-vdW-DF2": 4.91, "r²SCAN+rVV10": 5.61, "optB88-vdW": 5.02, "RPBE": 6.2}], "agreement": {"margin": 0.05, "all methods but RPBE": {"on_each_member's_sign": {"agree": 5, "disagree": 0}, "on_each_pair's_order": {"agree": 10, "disagree": 0}}, "all methods": {"on_each_member's_sign": {"agree": 5, "disagree": 0}, "on_each_pair's_order": {"agree": 9, "disagree": 1}}, "r²SCAN+rVV10 against rev-vdW-DF2": {"on_each_member's_sign": {"agree": 5, "disagree": 0}, "on_each_pair's_order": {"agree": 10, "disagree": 0}, "mean_difference": 0.782, "mean_absolute_difference_as_percent_of_the_mean_size": 14.8, "mean_absolute_difference_in_changes_between_members_as_percent_of_their_mean_size": 8.4}, "optB88-vdW against rev-vdW-DF2": {"on_each_member's_sign": {"agree": 5, "disagree": 0}, "on_each_pair's_order": {"agree": 10, "disagree": 0}, "mean_difference": 0.058, "mean_absolute_difference_as_percent_of_the_mean_size": 1.1, "mean_absolute_difference_in_changes_between_members_as_percent_of_their_mean_size": 5.0}, "RPBE against rev-vdW-DF2": {"on_each_member's_sign": {"agree": 5, "disagree": 0}, "on_each_pair's_order": {"agree": 9, "disagree": 1}, "mean_difference": 1.47, "mean_absolute_difference_as_percent_of_the_mean_size": 27.8, "mean_absolute_difference_in_changes_between_members_as_percent_of_their_mean_size": 40.1}}}]}